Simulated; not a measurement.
{"formula": "MgCrNi6", "space_group": "P4/mmm", "property": "orbital make-up of the electronic states", "method": {"name": "r²SCAN, with Löwdin's projections of the states", "program": "our DFT code", "known_error": "In our tests on 61 crystals, our DFT code and VASP agreed within 0.05 eV on a centre and 1 point on a share nine times in ten, but another choice of orbitals often changes a share by 10 to 60% of itself, and typically moves a centre by 0.1 eV, or by 0.3 for an early metal's d and 0.7 for a metal's p."}, "notes": ["Our DFT code projects the states on free atoms' orbitals, made orthogonal by Löwdin's method, and our own script averages over energy, so counts and shares are approximate.", "A shell's centre is the mean energy of the middle 80% of its filled states, over all its element's atoms, and its marks are the means around their 10% and 90% points. Its count includes its share of the bonds, so a formally empty shell has one too.", "Energies are from the Fermi level, and states are counted down to −12 eV, or −17 for Cr 3d. A shell may have gaps between its marks, so its centre is a mean and needn't be a level. Weight in a distant band can pull a mark far out, and the centre too.", "Densities of states are of both spins, and are converged to about 5%, except beside narrow peaks and in dips. Those at the Fermi level are averaged over about 0.1 eV, so beside a steep edge they take in its tail.", "The rest of the states lies in shells that aren't named, such as most elements' outer s, or in no orbital, as between the atoms. Most metals' empty p shells aren't projected on, so their neighbours' counts and shares take in part of that weight.", "The remaining notes are on the crystal's structure and ground state.", "r²SCAN puts the magnetic metals Cr, Fe and Co too low in energy beside many of their compounds, so one that has been made can seem unstable, most of all where that element is among its competing phases.", "r²SCAN can give a metal moments that are too large, or that the real one lacks, and can choose the wrong order."], "structure": {"cell": {"a": 3.558, "c": 7.124}, "sites": [["Mg", "1a", 0, 0, 0], ["Cr", "1b", 0, 0, 0.5], ["Ni", "1c", 0.5, 0.5, 0], ["Ni", "1d", 0.5, 0.5, 0.5], ["Ni", "4i", 0, 0.5, 0.259]], "relaxed_in": "r²SCAN", "starting_structure": "a calculated one, made by putting other elements into a structure from the Materials Project or the Crystallography Open Database and relaxing it with the learned potential PET-OMat"}, "values": {"filled_shells": {"Cr 3d": {"electrons_per_atom": 5.1, "centre_eV": -2.64, "lower_mark_eV": -4.6, "upper_mark_eV": -0.5}, "Ni 3d": {"electrons_per_atom": 8.9, "centre_eV": -2.08, "lower_mark_eV": -3.8, "upper_mark_eV": -0.7}}, "states_at_the_fermi_level_per_eV_per_atom": 0.96, "mean_states_per_eV_per_atom_in_ranges_from_the_fermi_level": {"−1.5 to 0 eV": 1.68, "−0.3 to 0 eV": 0.74, "0 to 0.3 eV": 0.88, "0 to 1.5 eV": 0.68}, "shares_at_the_fermi_level_percent": {"Ni 3d": 81, "Cr 3d": 14, "the rest": 5}, "states_at_the_fermi_level_per_eV_per_atom_of_its_element": {"Cr 3d": 1.09, "Ni 3d": 1.04}}, "ground_state": {"method": "r²SCAN", "program": "our DFT code", "energy_above_hull_meV_per_atom": 48, "magnetic_order": "ferrimagnetic"}, "notes_on_the_results": {"notes": ["Within 1.5 eV of the Fermi level the density of states, per eV and atom and averaged over about 0.1 eV, is highest (2.54) at the lower end of that range. Within 1.5 eV of the Fermi level it is lowest (0.37) at +0.65 eV."]}, "run_times": {"this_property": ["Our DFT code, r²SCAN single point with density of states (8 atoms, 500 k-points, 2,916-point k-mesh for the density of states, spin-polarised): 36 s on 16 vCPUs (AMD EPYC)."]}}